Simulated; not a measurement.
{"formula": "HfV2O6", "space_group": "Cm", "property": "refractive index and optical absorption", "method": {"name": "r²SCAN+U by independent particles, moved to HSE06's gap, without excitons, local fields, phonons or spin–orbit coupling", "program": "dft", "known_error": "We have no test on magnets, and in our tests on 54 other crystals with direct gaps over 1.2 eV, it missed the refractive index measured below the gap by 3% on average."}, "notes": ["The onsets share the error of HSE06's gap. In our tests on seven magnetic oxides of Ti or V, HSE06's gap was 0.9 to 2.2 eV wider than the measured one.", "The remaining notes are on the crystal's structure and ground state.", "r²SCAN+U can choose the wrong magnetic order, or give one to a crystal that really has none.", "A U can give moments to a compound with one d electron that really has none, as it does the metal SrVO₃, and VO₂, whose ions really pair."], "caution": "Some of these results are doubtful; see the notes after them.", "values": {"refractive_index_at_long_wavelengths": 2.23, "electronic_permittivity": 4.98, "refractive_index_at_589_nm": 2.31, "refractive_index_at_589_nm_by_polarisation": {"at 15° from b": 2.25, "at 32° from c": 2.26, "along a": 2.43}, "birefringence_at_long_wavelengths": 0.151, "birefringence_at_589_nm": 0.181, "abbe_number": 18, "onset_of_direct_absorption_at_1_per_μm_eV": 2.85, "onset_above_band_gap_eV": 0.07, "onset_of_direct_absorption_at_10_per_μm_eV": 4.85, "direct_absorption_at_589_nm_per_μm": 0, "efficiency_of_an_ideal_solar_cell_0.5_μm_thick_by_direct_absorption_percent": 5.8}, "structure": {"cell": {"a": 9.669, "b": 3.629, "c": 6.523, "beta": 118.2}, "sites": [["Hf", "2a", 0, 0, 0], ["V", "2a", 0.163, 0, 0.608], ["V", "2a", 0.7994, 0, 0.3558], ["O", "2a", 0.0107, 0, 0.6846], ["O", "2a", 0.2335, 0, 0.3482], ["O", "2a", 0.3464, 0, 0.8814], ["O", "2a", 0.6282, 0, 0.0634], ["O", "2a", 0.7077, 0, 0.5732], ["O", "2a", 0.9496, 0, 0.2752]], "relaxed_in": "r²SCAN+U (U = 1 eV on V)", "starting_structure": "a calculated one from the Alexandria database"}, "ground_state": {"method": "r²SCAN+U", "program": "dft", "energy_above_hull_meV_per_atom": 70, "magnetic_order": "antiferromagnetic"}, "notes_on_the_results": {"notes": ["Every transition is moved up by 1.54 eV, which makes the least direct gap 2.81 eV, as in HSE06. The band gap in HSE06 is 2.77 eV, and without phonons nothing is absorbed between the two.", "The transition across r²SCAN+U's least direct gap is forbidden or nearly so: its Kane energy 2|p|²/m is under 0.01 eV. No transition at that point up to 3.0 eV higher has a mean Kane energy of 1 eV.", "Some polarisation reaches 1 per μm at 2.82 eV, and at 3.11 eV all of them do, a spread of 0.28 eV. The first polarisation lies at 13° from a and the last at 51° from c, 56° apart.", "Up to 10 eV, the mean ε₂, smoothed, has peaks of 0.60 at 3.4 eV, 0.75 at 3.9 eV, 6.3 at 7.5 eV and 6.2 at 8.9 eV.", "Sunlight (AM1.5G) offers 3.3 mA/cm² above the band gap of 2.77 eV, of which a film 500 nm thick on a mirror, with no reflection at its front, absorbs 2.6. With only the radiative loss of a perfect absorber with that gap, a film's efficiency would be 5.8%. That is as uncertain as the absorption near the edge.", "The shift exceeds the gap that it corrects, so the strength of the absorption near the edge is uncertain. Where that absorption is strong, the index is uncertain too, even at long wavelengths. In a magnet one shift for all transitions is crude, and those within an ion's own shell, which colour many such crystals, are missing. Its magnetic order, with its orbitals, has less symmetry than the given structure, and so adds to any difference between polarisations. Domains, or warmth, would average that part out.", "The remaining notes are on the crystal's structure and ground state.", "Another structure of this formula, one from Alexandria in space group C2/m, lies 13 meV per atom below the crystal."]}, "run_times": {"this_property": ["HSE06 single point with band energies (18 atoms, 36 k-points, bands at 8 k-points, spin-polarised): 86 s on 16 vCPUs (AMD EPYC).", "r²SCAN+U single point with independent-particle optics, 2 runs (18 atoms, 200 k-points, spin-polarised): 75 s (1 k-point for the optics, 53 empty bands) and 33 min (78 empty bands) on 16 vCPUs (AMD EPYC).", "Together these used 9.6 vCPU-hours."]}}